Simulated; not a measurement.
{"molecule": "YCl2(NEtMe)", "what": "The cross section and rate for the ionisation of dichloro(ethylmethylamido)yttrium by electrons, with its polarisability, in the gas", "formula": "C3H8Cl2NY", "ligands": {"NEtMe": "ethylmethylamido"}, "about": "Each species is calculated as one molecule in vacuum, in its lowest form found. Molecules are chosen to fill series, and some have never been made.", "series": ["The ions of MCl2(NEtMe), in the gas", "The ions of YCl2X, in the gas"], "method": {"structure": "The lowest form found of the neutral, a singlet, from starts that the learned potential OrbMol-v2 proposed. It was relaxed in ωB97X-D3(BJ), in PySCF.", "cross_section": "The binary-encounter-Bethe (BEB) model of Kim and Rudd (Phys. Rev. A 50, 3954), a formula with no fitted constant, on the binding and kinetic energies of Hartree–Fock orbitals from PySCF 2.15.1. Those are in def2-TZVP. The level with the largest share (100%) of the orbital that ωB97X-D3(BJ)'s ion lacks is moved to ωB97M-V's vertical ionisation energy, as is any that lies above that, and the others keep Hartree–Fock's energies, which are often too deep. The rates depend strongly on those levels, so they're rougher than the peak. It's the total over all the ions that a collision gives, but leaves out excitation followed by autoionisation. Orbitals of like energies are listed together. Atoms beyond Ne have that basis uncontracted, and SBKJC core potentials, after Huo and Kim (Chem. Phys. Lett. 319, 576). Ionisation from those cores is left out.", "on_G₀W₀'s_levels": "The same sum, on ωB97X-D3(BJ)'s orbitals in that basis, with their binding energies from PySCF's G₀W₀ (density-fitted, by analytic continuation), and with no level moved. Each estimates a band of the photoelectron spectrum, without spin–orbit coupling, though beyond about 20 eV a real band often breaks up into satellites. Levels that DFT puts deeper than 40 eV only keep DFT's energies, and are marked so. A level's make-up is Löwdin's, in the free atoms' orbitals.", "dipole_and_polarisability": "ωB97M-V without its VV10 term, in PySCF, with all electrons in x2c-TZVPPall and diffuse functions. The polarisability is the electronic part alone, from the dipole in small static fields."}, "checks_against_measurements": ["On 1 measured peak cross section of a transition metal's compound, BEB on Hartree–Fock's levels is off by 0.30 Å² (2.0%), but that is too few to judge. BEB on G₀W₀'s levels is off by 9.7%.", "The rates, and the cross sections away from the peak, aren't checked.", "On 23 measured first photoelectron bands of transition metals' compounds (mostly closed shells), G₀W₀ is off by a mean of 0.25 eV (2.6%) and at most 0.7 eV, which passes the limit of 5% that was set beforehand. Their deeper levels aren't checked.", "On 16 measured polarisabilities (of hydrides, halides, three metallocenes and OsO4), ωB97M-V is off by a mean of 0.31 Å³ (3.6%), which passes the limit of 6% that was set beforehand, as do its trends. It had no case like this one, so this counts as unchecked."], "vertical_ionisation_energy_eV": {"ωB97M-V": 8.44, "PBE0-D3(BJ)": 8.31, "r²SCAN-D4": 8.24, "B2GP-PLYP-D3(BJ)": 8.49, "CCSD(T)": 8.57}, "Hartree–Fock_orbitals_[binding_eV,kinetic_eV,electrons]": [[9.5, 37.8, 2, "moved to the ionisation energy"], [11.7, 30.1, 2], [11.9, 24.2, 2], [12.1, 21.7, 4], [12.5, 31.3, 2], [12.6, 27.1, 2], [13.1, 24.4, 2], [13.7, 31.1, 2], [13.7, 34.6, 2], [14.6, 29.7, 2], [15.7, 26.2, 2], [16.6, 29.8, 2], [17.0, 31.3, 2], [17.5, 24.5, 2], [21.8, 37.5, 2], [24.3, 38.1, 2], [27.6, 36.7, 2], [28.1, 16.1, 4], [31.9, 45.5, 2], [36.6, 35.5, 6], [61.6, 24.3, 2], [306.1, 436.0, 6], [422.6, 601.9, 2]], "BEB_cross_section_Å²": {"10 eV": 0.282, "12 eV": 0.67, "15 eV": 3.02, "20 eV": 7.7, "30 eV": 14.1, "50 eV": 19.3, "70 eV": 20.4, "100 eV": 19.8, "200 eV": 15.6, "500 eV": 9.09, "1000 eV": 5.49}, "its_peak": {"eV": 73, "Å²": 20.4}, "BEB_rate_coefficient_for_Maxwellian_electrons_m³_per_s": {"kT = 2 eV": {"value": 5.4e-16, "with_the_methods'_highest_and_lowest_ionisation_energies": [5.2e-16, 5.8e-16]}, "kT = 3 eV": {"value": 4.2e-15, "with_the_methods'_highest_and_lowest_ionisation_energies": [4.1e-15, 4.4e-15]}, "kT = 5 eV": {"value": 2.7e-14, "with_the_methods'_highest_and_lowest_ionisation_energies": [2.7e-14, 2.8e-14]}, "kT = 10 eV": {"value": 1.4e-13, "with_the_methods'_highest_and_lowest_ionisation_energies": [1.4e-13, 1.4e-13]}}, "on_G₀W₀'s_levels": {"G₀W₀_levels_[binding_eV,kinetic_eV,electrons,make-up]": [[8.7, 38.7, 2, "64% N 2p"], [10.9, 32.8, 2, "60% Cl 3p, 21% N 2p"], [11.2, 24.6, 2, "92% Cl 3p"], [11.4, 21.9, 4, "92% Cl 3p"], [11.7, 28.9, 4, "63% Cl 3p"], [12.2, 24.5, 2, "83% Cl 3p"], [12.8, 37.7, 2, "60% C 2p"], [13.0, 29.3, 2, "51% C 2p, 44% H 1s"], [13.8, 30.2, 2, "52% C 2p, 34% H 1s"], [14.8, 26.8, 2, "59% C 2p, 33% H 1s"], [15.4, 30.0, 2, "56% C 2p, 22% H 1s"], [15.8, 32.3, 2, "53% C 2p, 23% N 2p"], [16.2, 24.9, 2, "58% C 2p, 25% H 1s"], [19.5, 38.4, 2, "30% H 1s, 28% C 2p"], [21.7, 39.2, 2, "39% C 2s, 33% H 1s"], [23.5, 16.0, 4, "88% Cl 3s"], [24.3, 37.5, 2, "52% C 2s, 26% H 1s"], [27.3, 46.4, 2, "36% N 2s, 30% C 2s"], [33.0, 35.5, 6, "95% Y 4p"], [54.5, 24.5, 2, "98% Y 4s", "DFT's"], [280.2, 435.5, 6, "99% C 1s", "DFT's"], [391.6, 601.4, 2, "100% N 1s", "DFT's"]], "BEB_cross_section_Å²": {"10 eV": 0.203, "12 eV": 0.949, "15 eV": 3.99, "20 eV": 9.3, "30 eV": 16.4, "50 eV": 22.0, "70 eV": 22.9, "100 eV": 22.1, "200 eV": 17.2, "500 eV": 9.93, "1000 eV": 5.98}, "its_peak": {"eV": 70, "Å²": 22.9}, "BEB_rate_coefficient_for_Maxwellian_electrons_m³_per_s": {"kT = 2 eV": 6.5e-16, "kT = 3 eV": 5.2e-15, "kT = 5 eV": 3.3e-14, "kT = 10 eV": 1.7e-13}, "agreement": "Its first level, at 8.75 eV, is 4% above ωB97M-V's vertical ionisation energy. Its peak is 12% above that on Hartree–Fock's levels, and its rate at kT = 3 eV is 23% above theirs."}, "in_ωB97M-V": {"dipole_moment_D": 3.47, "mean_polarisability_Å³": 16.9}, "atoms_in_ωB97X-D3(BJ)_Å": "Y 0.000 0.000 0.000; Cl 0.528 -0.283 2.397; Cl -0.909 2.104 -0.908; C -0.373 -0.667 -3.366; C 0.182 -1.896 -2.658; N 0.359 -1.661 -1.238; C 0.897 -2.824 -0.544; H 0.303 0.198 -3.259; H -1.356 -0.377 -2.958; H -0.504 -0.854 -4.442; H -0.499 -2.757 -2.820; H 1.150 -2.184 -3.119; H 1.024 -2.615 0.535; H 1.889 -3.119 -0.937; H 0.230 -3.703 -0.629", "run_times": ["ωB97X-D3(BJ) relaxations of a neutral species, with its vibrations, and its single points in four functionals and with spin–orbit coupling, and its ions at that structure, its Hartree–Fock orbitals and its dipole in small fields, in PySCF (15 atoms): 921 s on 8 vCPUs (AMD EPYC).", "ωB97X-D3(BJ) single points of a neutral and its cation, with the neutral's Hartree–Fock orbitals and G0W0 levels, in PySCF (15 atoms): 158 s on 8 vCPUs (AMD EPYC)."]}